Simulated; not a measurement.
{"material": "amorphous SiO₂/largely crystalline HfO₂ with an oxide layer of 75% Sm and 25% Zr", "family": "dipole layers between amorphous silica and largely crystalline hafnia", "design": {"dopant": "Zr", "codopant": "Sm", "share": 75}, "added_cations_1e14_per_cm2": {"Sm": 5.44, "Zr": 1.81}, "method": "Learned potentials made this structure. NEP89 quenched the two films, and PET-MAD relaxed them, and then, with every mass set to 25 u, melted the middle of the stack at 5000 K, held it at 3200 K for 4.5 ps, cooled it to 1400 K in 9 ps and then to 100 K, and relaxed it. r²SCAN in our DFT code at 500 eV (PAW, Γ point, dipole correction) then relaxed it for up to 12 steps, towards 0.12 eV/Å. Atoms tagged 0 stayed where the potentials put them, and those tagged 2 moved as one body. The undoped stacks' and crystalline oxides' values were calculated beforehand in our DFT code, with the same PAW files. A threshold shift is the vacuum step of a blank, which is the same stack with a layer of HfO₂, less this stack's. The learned potential is poor for open 4f shells, so it melted Y in place of Sm, and only the DFT relaxation tells the two apart. There Sm is trivalent, with its 4f electrons held in the core, so their levels are left out of the gap.", "check_against_measurements": "This method missed its check: for six elements, differences between mean shifts were 0.32 V off, where 0.25 was allowed and predicting no change gives 0.44. That supports a large change's direction, and not its size. The other quantities are unchecked. No measured shift was compared for Sm. No measured shift was compared for Zr.", "limits": "There is no silicon channel, gate metal or fixed charge, and the layer was put at the interface by hand. The potentials have no explicit long-range electrostatics. PET-MAD's energies favour large dipoles more than r²SCAN's do, so it probably exaggerates differences between layers. The slab's free faces can set its gap. The melt's height is fixed by an assumed volume for each oxide, which the added thickness mostly repeats.", "note": "This is one small glass. Its step scatters from glass to glass by 0.6 to 1.2 V, depending on the layer, so only the mean of many is a prediction. A state's shares are as our DFT code divides it among the atoms, and another division would give other shares.", "caution": "Some of these results are doubtful; see the notes after them.", "zero_of_the_shifts": "The blank only adds HfO₂ to HfO₂, which should shift nothing, yet its vacuum step lies 0.26 ± 0.05 V from that of the stack with no layer, for an unknown cause. So the zero of these shifts is unsure by about that much, and those from the blank were mostly more negative than the measured ones.", "threshold_shift_of_all_cells_V": {"mean": -0.406, "standard_error": 0.067, "cells": 128, "mean_from_the_stack_with_no_layer": -0.142}, "r2SCAN": {"vacuum_step_hafnia_less_silica_eV": -2.082, "slab_gap_eV": 3.731, "highest_filled_state_shares": {"O": 0.95, "Si": 0.01, "Hf": 0.01, "Sm": 0.02, "Zr": 0.02}, "lowest_empty_state_shares": {"O": 0.39, "Si": 0.0, "Hf": 0.61, "Sm": 0.0, "Zr": 0.0}, "threshold_shift_V": 0.257, "largest_force_left_eV_per_angstrom": 0.815, "dopants": {"Sm": {"effective_coordination_number": 5.26, "oxygen_bond_angstrom": 2.354, "share_of_its_oxygens_on_Si": 0.3, "share_of_its_oxygens_on_Hf": 0.67}, "Zr": {"effective_coordination_number": 4.8, "oxygen_bond_angstrom": 2.066, "share_of_its_oxygens_on_Si": 0.45, "share_of_its_oxygens_on_Hf": 0.27}}, "Si_O_Si_bridges": 44, "oxygens_on_one_Si": 8, "O_O_bonds": 0}, "structure_from_the_learned_potentials": {"cell_angstrom": [10.5, 10.5, 29.0], "elements": "O Si O O O O O O Si Si O O O Si O O O Si O O Si O O O Si Si O Si Si Si Si O O O O O O Si Si O Si O Si O O O O O Si Si O O O Si O O O Si O O Si O Si O O Si Si O O O O O Hf O O O Hf O O O O O O O O O Hf O Hf O O O O O O O Hf O O O O O Hf O Hf O O O Hf O Hf Hf Hf O O O Hf O Hf Hf O O O Hf Hf O Hf O Hf O O Hf O O O Hf O Hf Hf Hf O Hf O O Sm O O O Sm O O O Zr O O Sm O O O Zr Sm O O Sm Sm", "tags": "110000110001111101010001101100011000100010010101110001001001010101101000212111222211222212122122111221111212222212121111211221222122111112122111111111111111111111111", "positions_angstrom": [[9.726, 4.312, 12.197], [0.792, 1.165, 9.225], [7.84, 9.416, 5.556], [8.157, 5.403, 7.345], [1.144, 0.239, 5.802], [3.814, 4.537, 5.543], [6.081, 8.972, 10.472], [6.627, 0.955, 9.663], [5.002, 1.686, 6.078], [2.759, 5.348, 6.506], [5.724, 2.92, 5.332], [3.946, 1.506, 11.51], [4.231, 10.433, 9.356], [3.359, 0.169, 10.709], [7.269, 5.372, 11.703], [5.043, 6.905, 11.898], [7.448, 3.324, 8.853], [8.874, 5.356, 11.348], [1.737, 1.59, 7.925], [1.225, 9.581, 14.169], [8.158, 5.497, 5.717], [0.932, 2.723, 5.604], [3.029, 6.828, 5.924], [9.115, 5.112, 9.743], [10.076, 8.282, 11.678], [9.995, 9.21, 8.608], [9.87, 8.663, 10.126], [1.663, 8.112, 13.584], [6.322, 9.556, 6.122], [4.019, 7.942, 6.54], [8.679, 4.283, 8.395], [5.452, 5.648, 9.8], [0.303, 2.313, 10.229], [1.177, 5.092, 6.404], [6.14, 9.698, 7.74], [0.122, 8.522, 5.56], [9.421, 8.977, 15.382], [4.744, 5.787, 8.402], [5.435, 4.437, 5.787], [9.903, 0.354, 8.658], [5.691, 5.51, 11.39], [5.652, 0.36, 5.461], [0.051, 3.935, 6.182], [4.96, 4.196, 12.027], [9.838, 3.474, 7.577], [4.927, 3.072, 9.764], [8.956, 8.503, 7.596], [1.824, 0.254, 10.19], [10.113, 9.98, 14.253], [6.151, 2.359, 8.974], [4.578, 7.365, 7.976], [5.369, 8.294, 5.708], [9.338, 4.465, 5.228], [5.182, 8.537, 11.79], [8.583, 6.984, 5.317], [2.973, 9.179, 6.449], [3.17, 7.64, 13.971], [1.333, 9.26, 6.406], [5.412, 1.902, 7.623], [1.156, 8.044, 12.028], [9.041, 8.372, 5.974], [1.648, 1.54, 12.954], [1.845, 1.586, 6.305], [5.845, 8.82, 13.254], [5.596, 4.886, 7.349], [4.07, 3.111, 11.143], [5.814, 10.087, 9.281], [3.397, 1.702, 5.895], [9.516, 9.372, 12.794], [3.217, 5.222, 8.088], [0.969, 8.95, 7.963], [6.674, 5.241, 5.088], [6.441, 7.759, 23.486], [4.018, 3.471, 15.039], [10.397, 6.02, 23.859], [1.073, 2.208, 19.624], [5.564, 4.287, 16.083], [9.134, 2.496, 20.274], [2.339, 9.516, 23.906], [5.144, 9.508, 23.855], [2.658, 4.261, 22.082], [10.438, 4.272, 21.896], [4.339, 9.476, 20.203], [6.612, 8.474, 15.835], [2.34, 6.01, 23.9], [7.914, 0.762, 22.095], [6.44, 0.759, 23.482], [7.586, 9.512, 23.912], [10.459, 4.054, 19.71], [10.445, 0.763, 21.899], [9.65, 8.037, 18.055], [10.39, 2.523, 23.85], [2.664, 0.761, 22.091], [1.711, 2.2, 16.709], [5.195, 7.753, 21.897], [7.916, 7.766, 22.101], [2.734, 9.268, 18.413], [4.036, 5.967, 20.082], [3.764, 9.379, 11.662], [5.187, 4.258, 21.889], [2.334, 2.515, 23.901], [1.154, 9.825, 19.563], [5.138, 0.877, 19.712], [9.194, 9.524, 20.299], [2.645, 2.623, 18.462], [10.446, 7.777, 21.906], [1.823, 7.388, 19.121], [7.91, 4.267, 22.089], [3.778, 6.01, 22.373], [7.581, 2.512, 23.901], [9.028, 6.016, 22.385], [1.19, 4.264, 23.479], [3.025, 5.975, 18.076], [5.193, 0.755, 21.894], [1.737, 4.508, 18.94], [5.143, 6.004, 23.851], [5.423, 7.615, 19.78], [4.174, 7.813, 18.148], [0.077, 7.984, 19.818], [0.251, 7.487, 16.332], [5.139, 2.511, 23.848], [9.181, 0.986, 17.941], [4.091, 10.362, 15.247], [1.196, 7.766, 23.489], [1.191, 0.765, 23.484], [6.606, 5.954, 20.089], [3.78, 9.512, 22.378], [7.586, 6.009, 23.91], [9.024, 2.516, 22.376], [4.119, 4.053, 18.065], [10.396, 9.524, 23.87], [3.774, 2.512, 22.371], [3.936, 2.546, 20.227], [3.568, 0.729, 18.367], [6.561, 0.531, 18.344], [7.648, 2.465, 18.126], [1.487, 5.912, 16.703], [6.436, 4.26, 23.477], [10.159, 0.749, 19.726], [9.032, 9.516, 22.39], [2.664, 7.764, 22.094], [5.43, 4.341, 19.736], [6.498, 5.523, 14.922], [9.64, 6.011, 20.045], [7.891, 9.534, 17.356], [6.951, 2.68, 16.319], [1.092, 3.714, 14.384], [9.913, 1.001, 14.703], [2.554, 5.332, 14.821], [2.59, 3.746, 11.256], [6.986, 8.077, 18.675], [6.627, 4.526, 17.994], [4.777, 8.647, 14.997], [1.73, 8.851, 16.815], [9.225, 6.897, 11.913], [10.306, 2.806, 15.858], [4.111, 5.914, 16.296], [0.778, 6.986, 14.38], [8.992, 6.379, 16.186], [0.882, 3.028, 12.049], [8.121, 6.14, 18.299], [9.357, 3.856, 17.997], [6.432, 2.576, 19.779], [2.809, 1.632, 14.754], [7.824, 7.115, 14.546]]}, "structure_after_r2SCAN": {"cell_angstrom": [10.5, 10.5, 29.0], "elements": "O Si O O O O O O Si Si O O O Si O O O Si O O Si O O O Si Si O Si Si Si Si O O O O O O Si Si O Si O Si O O O O O Si Si O O O Si O O O Si O O Si O Si O O Si Si O O O O O Hf O O O Hf O O O O O O O O O Hf O Hf O O O O O O O Hf O O O O O Hf O Hf O O O Hf O Hf Hf Hf O O O Hf O Hf Hf O O O Hf Hf O Hf O Hf O O Hf O O O Hf O Hf Hf Hf O Hf O O Sm O O O Sm O O O Zr O O Sm O O O Zr Sm O O Sm Sm", "tags": "110000110001111101010001101100011000100010010101110001001001010101101000212111222211222212122122111221111212222212121111211221222122111112122111111111111111111111111", "positions_angstrom": [[9.438, 4.137, 12.138], [0.771, 1.189, 9.192], [7.84, 9.416, 5.556], [8.157, 5.403, 7.345], [1.144, 0.239, 5.802], [3.814, 4.537, 5.543], [6.011, 9.0, 10.514], [6.599, 0.958, 9.673], [5.002, 1.686, 6.078], [2.759, 5.348, 6.506], [5.724, 2.92, 5.332], [3.9, 1.56, 11.499], [4.204, 10.454, 9.352], [3.325, 0.217, 10.691], [7.229, 5.596, 11.682], [4.876, 6.928, 11.799], [7.448, 3.324, 8.853], [8.809, 5.316, 11.297], [1.737, 1.59, 7.925], [1.183, 9.687, 13.81], [8.158, 5.497, 5.717], [0.932, 2.723, 5.604], [3.029, 6.828, 5.924], [9.11, 5.129, 9.717], [10.115, 8.191, 11.508], [9.995, 9.21, 8.608], [9.754, 8.523, 10.009], [1.695, 8.22, 13.264], [6.322, 9.556, 6.122], [4.019, 7.942, 6.54], [8.679, 4.283, 8.395], [5.452, 5.619, 9.787], [0.264, 2.402, 10.096], [1.177, 5.092, 6.404], [6.14, 9.698, 7.74], [0.122, 8.522, 5.56], [9.329, 8.96, 14.99], [4.744, 5.787, 8.402], [5.435, 4.437, 5.787], [9.903, 0.354, 8.658], [5.64, 5.576, 11.37], [5.652, 0.36, 5.461], [0.051, 3.935, 6.182], [4.968, 4.237, 12.017], [9.838, 3.474, 7.577], [4.913, 3.084, 9.763], [8.956, 8.503, 7.596], [1.79, 0.3, 10.181], [10.033, 9.992, 13.911], [6.144, 2.364, 8.973], [4.578, 7.365, 7.976], [5.369, 8.294, 5.708], [9.338, 4.465, 5.228], [5.106, 8.564, 11.837], [8.583, 6.984, 5.317], [2.973, 9.179, 6.449], [3.147, 7.702, 13.728], [1.333, 9.26, 6.406], [5.412, 1.902, 7.623], [1.23, 8.118, 11.692], [9.041, 8.372, 5.974], [1.561, 1.555, 12.76], [1.845, 1.586, 6.305], [5.787, 8.678, 13.31], [5.596, 4.886, 7.349], [4.052, 3.161, 11.136], [5.789, 10.088, 9.284], [3.397, 1.702, 5.895], [9.469, 9.321, 12.494], [3.217, 5.222, 8.088], [0.969, 8.95, 7.963], [6.674, 5.241, 5.088], [6.276, 7.847, 22.909], [3.98, 3.312, 14.675], [10.232, 6.108, 23.283], [0.966, 2.369, 19.217], [5.563, 4.137, 15.56], [8.963, 2.582, 19.689], [2.174, 9.604, 23.33], [4.979, 9.596, 23.279], [2.492, 4.349, 21.506], [10.273, 4.36, 21.319], [4.147, 9.569, 19.592], [6.607, 8.104, 15.749], [2.174, 6.098, 23.324], [7.748, 0.85, 21.518], [6.274, 0.847, 22.906], [7.42, 9.601, 23.336], [10.309, 4.186, 19.187], [10.279, 0.851, 21.322], [9.522, 7.982, 17.53], [10.224, 2.612, 23.273], [2.498, 0.849, 21.515], [1.454, 2.27, 16.262], [5.029, 7.841, 21.321], [7.751, 7.854, 21.525], [2.695, 9.399, 17.607], [3.848, 6.045, 19.539], [3.729, 9.481, 11.715], [5.022, 4.346, 21.313], [2.168, 2.603, 23.325], [1.078, 9.94, 18.857], [4.973, 0.977, 19.146], [9.122, 9.629, 19.699], [2.449, 2.747, 17.944], [10.281, 7.865, 21.33], [1.759, 7.493, 18.497], [7.745, 4.355, 21.513], [3.612, 6.098, 21.796], [7.415, 2.6, 23.324], [8.863, 6.104, 21.809], [1.025, 4.353, 22.902], [2.898, 6.027, 17.538], [5.028, 0.843, 21.318], [1.567, 4.642, 18.402], [4.977, 6.092, 23.275], [5.248, 7.726, 19.241], [4.126, 7.86, 17.469], [0.022, 8.094, 19.237], [0.141, 7.365, 15.826], [4.973, 2.599, 23.272], [9.133, 1.141, 17.431], [3.864, 9.896, 15.656], [1.03, 7.854, 22.913], [1.025, 0.853, 22.907], [6.386, 6.022, 19.478], [3.614, 9.6, 21.801], [7.42, 6.097, 23.334], [8.858, 2.604, 21.799], [3.942, 4.133, 17.502], [10.23, 9.612, 23.294], [3.609, 2.6, 21.795], [3.775, 2.65, 19.674], [3.432, 0.91, 17.781], [6.434, 0.71, 17.806], [7.567, 2.547, 17.74], [1.499, 5.884, 16.098], [6.27, 4.348, 22.901], [10.138, 0.842, 19.17], [8.867, 9.604, 21.813], [2.499, 7.852, 21.518], [5.224, 4.386, 19.193], [6.378, 5.423, 14.41], [9.49, 6.121, 19.526], [7.889, 9.642, 16.922], [7.141, 2.749, 15.782], [0.903, 3.871, 13.935], [9.711, 1.003, 14.283], [2.613, 5.262, 14.148], [2.595, 3.854, 11.303], [6.871, 8.312, 18.394], [6.447, 4.451, 17.477], [4.672, 8.177, 15.191], [1.401, 8.898, 16.291], [9.353, 6.782, 11.846], [9.905, 2.983, 15.355], [4.147, 6.016, 15.756], [0.717, 7.083, 13.9], [8.99, 6.202, 15.576], [0.779, 3.058, 11.925], [7.918, 6.245, 17.69], [9.199, 4.008, 17.52], [6.269, 2.658, 19.342], [2.714, 1.345, 14.587], [7.714, 7.126, 13.967]]}, "notes_on_the_results": {"known_limit": "Where our DFT code holds a lanthanide's 4f shell in the core, it uses pslibrary's PAW files with an added f projector. That projector was set by agreement with VASP, so a repeat in VASP isn't wholly independent. "}, "run_times": ["melt and quench of 2 cells with the learned potential PET-MAD, 64 runs (165 atoms): 2,221 to 6,675 s each on 4 vCPUs (AMD EPYC, Intel Xeon).", "r²SCAN relaxation in our DFT code, 128 runs (165 atoms): 161 to 1,222 s each on 16 vCPUs (AMD EPYC, Intel Xeon).", "HSE06 single point in our DFT code, 4 runs (165 atoms): 526 to 1,057 s each on 16 vCPUs (AMD EPYC, Intel Xeon)."]}